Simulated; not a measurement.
{"material": "amorphous SiO₂/largely crystalline HfO₂ with an oxide layer of 75% Dy and 25% Ta", "family": "dipole layers between amorphous silica and largely crystalline hafnia", "design": {"dopant": "Dy", "codopant": "Ta", "share": 25}, "added_cations_1e14_per_cm2": {"Dy": 5.44, "Ta": 1.81}, "method": "Learned potentials made this structure. NEP89 quenched the two films, and PET-MAD relaxed them, and then, with every mass set to 25 u, melted the middle of the stack at 5000 K, held it at 3200 K for 4.5 ps, cooled it to 1400 K in 9 ps and then to 100 K, and relaxed it. r²SCAN in our DFT code at 500 eV (PAW, Γ point, dipole correction) then relaxed it for up to 12 steps, towards 0.12 eV/Å. Atoms tagged 0 stayed where the potentials put them, and those tagged 2 moved as one body. The undoped stacks' and crystalline oxides' values were calculated beforehand in our DFT code, with the same PAW files. A threshold shift is the vacuum step of a blank, which is the same stack with a layer of HfO₂, less this stack's. The learned potential is poor for open 4f shells, so it melted Y in place of Dy, and only the DFT relaxation tells the two apart. There Dy is trivalent, with its 4f electrons held in the core, so their levels are left out of the gap.", "check_against_measurements": "This method missed its check: for six elements, differences between mean shifts were 0.32 V off, where 0.25 was allowed and predicting no change gives 0.44. That supports a large change's direction, and not its size. The other quantities are unchecked. Measured with Dy alone, in other stacks: about −0.25 V from a 1 nm cap, of which an unknown share reached the interface (Van Elshocht et al., Journal of Vacuum Science and Technology B 27, 209, 2009).", "limits": "There is no silicon channel, gate metal or fixed charge, and the layer was put at the interface by hand. The potentials have no explicit long-range electrostatics. PET-MAD's energies favour large dipoles more than r²SCAN's do, so it probably exaggerates differences between layers. The slab's free faces can set its gap. The melt's height is fixed by an assumed volume for each oxide, which the added thickness mostly repeats.", "note": "This is one small glass. Its step scatters from glass to glass by 0.6 to 1.2 V, depending on the layer, so only the mean of many is a prediction. A state's shares are as our DFT code divides it among the atoms, and another division would give other shares.", "caution": "Some of these results are doubtful; see the notes after them.", "zero_of_the_shifts": "The blank only adds HfO₂ to HfO₂, which should shift nothing, yet its vacuum step lies 0.26 ± 0.05 V from that of the stack with no layer, for an unknown cause. So the zero of these shifts is unsure by about that much, and those from the blank were mostly more negative than the measured ones.", "threshold_shift_of_all_cells_V": {"mean": -0.302, "standard_error": 0.072, "cells": 127, "mean_from_the_stack_with_no_layer": -0.039}, "r2SCAN": {"vacuum_step_hafnia_less_silica_eV": -1.805, "slab_gap_eV": 4.219, "highest_filled_state_shares": {"O": 0.94, "Si": 0.0, "Hf": 0.03, "Ta": 0.0, "Dy": 0.03}, "lowest_empty_state_shares": {"O": 0.39, "Si": 0.0, "Hf": 0.6, "Ta": 0.0, "Dy": 0.01}, "threshold_shift_V": 0.51, "largest_force_left_eV_per_angstrom": 0.048, "dopants": {"Dy": {"effective_coordination_number": 5.91, "oxygen_bond_angstrom": 2.316, "share_of_its_oxygens_on_Si": 0.24, "share_of_its_oxygens_on_Hf": 0.68}, "Ta": {"effective_coordination_number": 5.33, "oxygen_bond_angstrom": 1.972, "share_of_its_oxygens_on_Si": 0.0, "share_of_its_oxygens_on_Hf": 0.64}}, "Si_O_Si_bridges": 44, "oxygens_on_one_Si": 8, "O_O_bonds": 0}, "structure_from_the_learned_potentials": {"cell_angstrom": [10.5, 10.5, 29.0], "elements": "O O Si O O O O Si O O O Si O O O Si O Si Si O O O O O O O Si O Si Si O O O Si O O Si O Si O Si O O O O Si O O Si O Si O O O O Si O O Si O O Si Si O O Si Si O Si Si O O O O Hf O O O O O O O O O Hf Hf O Hf Hf O O Hf O Hf O O O Hf O Hf Hf O O O O O O Hf Hf O O O Hf Hf O O Hf O Hf O O Hf O O O Hf O O O O Hf Hf O Hf O O O Hf O O O O Hf Hf Ta Dy Dy Dy O O O O Dy O Dy Ta O O Dy O O O O O O O", "tags": "1000100110000110010010110010011010101111100110011111001110000100111100112212111222122212111221121121212122212211121212112222122111122211211121211111111111111111111111", "positions_angstrom": [[6.349, 9.124, 9.77], [10.329, 9.98, 5.352], [3.38, 1.358, 6.055], [6.757, 5.049, 8.249], [0.648, 9.233, 9.871], [6.169, 8.656, 5.552], [4.841, 9.188, 7.734], [3.428, 8.735, 11.564], [2.846, 4.65, 10.702], [3.032, 5.545, 5.127], [8.821, 7.913, 5.428], [7.364, 7.682, 6.095], [7.902, 3.769, 6.28], [8.263, 7.708, 10.39], [3.242, 2.074, 10.361], [0.332, 0.782, 6.17], [10.494, 8.426, 7.46], [4.203, 2.08, 9.047], [10.331, 9.633, 8.55], [9.469, 2.91, 8.276], [9.246, 4.361, 10.688], [4.723, 3.605, 8.876], [5.31, 5.647, 10.343], [5.342, 0.944, 9.267], [10.488, 4.592, 6.572], [1.016, 7.548, 5.161], [10.219, 3.66, 9.594], [3.54, 8.05, 5.789], [9.413, 3.357, 6.716], [3.914, 5.76, 11.194], [10.343, 4.928, 13.131], [0.295, 0.471, 7.774], [0.796, 2.802, 10.474], [10.304, 8.426, 5.83], [3.256, 7.212, 11.031], [1.853, 0.997, 5.735], [0.474, 9.323, 11.48], [7.542, 8.487, 13.105], [2.274, 3.169, 11.076], [7.712, 7.1, 15.879], [9.421, 1.017, 12.932], [9.912, 2.078, 5.848], [6.963, 6.157, 5.792], [6.703, 3.344, 10.567], [0.686, 4.822, 8.998], [3.625, 4.202, 5.893], [1.872, 6.428, 7.292], [1.972, 9.276, 12.1], [7.708, 8.564, 9.135], [3.815, 9.583, 10.228], [5.967, 4.402, 9.534], [7.879, 3.794, 12.87], [3.558, 1.579, 7.662], [3.666, 2.724, 5.204], [5.555, 2.423, 12.796], [5.038, 9.843, 9.21], [4.488, 8.867, 12.775], [4.324, 0.111, 5.588], [2.386, 6.914, 5.809], [5.187, 4.408, 6.26], [7.48, 7.823, 7.695], [8.497, 7.743, 12.013], [4.714, 9.126, 6.133], [2.556, 3.998, 7.116], [10.075, 8.145, 12.158], [8.998, 4.788, 12.258], [6.991, 2.699, 12.076], [2.375, 3.177, 12.717], [6.7, 4.818, 6.638], [1.29, 4.928, 7.528], [8.203, 6.194, 12.399], [8.751, 9.782, 8.886], [6.371, 5.678, 23.809], [1.121, 8.432, 22.048], [0.908, 3.647, 14.167], [1.113, 5.705, 21.857], [9.96, 8.773, 16.222], [3.857, 2.103, 14.847], [2.653, 6.924, 19.998], [4.625, 8.434, 22.036], [4.624, 0.459, 21.851], [6.371, 0.428, 23.804], [6.147, 6.655, 18.805], [2.869, 5.68, 23.803], [9.874, 9.552, 22.346], [8.119, 1.715, 23.441], [1.346, 10.217, 18.001], [8.12, 6.964, 23.438], [1.239, 5.362, 19.749], [3.064, 4.367, 20.233], [4.565, 6.948, 15.933], [4.621, 1.717, 23.435], [4.62, 3.183, 22.046], [10.049, 3.405, 17.487], [1.416, 4.384, 17.983], [9.871, 8.117, 23.873], [5.873, 1.555, 19.228], [8.217, 9.469, 19.368], [6.369, 8.12, 23.86], [4.612, 10.411, 19.449], [4.621, 6.969, 23.43], [4.987, 10.496, 17.401], [6.369, 2.869, 23.87], [8.635, 5.065, 17.623], [1.117, 3.18, 22.045], [9.868, 5.675, 23.809], [8.127, 8.429, 22.048], [1.225, 0.81, 19.718], [9.866, 4.299, 22.338], [9.868, 2.867, 23.866], [4.039, 5.14, 18.01], [8.619, 7.679, 18.737], [4.517, 6.142, 19.746], [2.867, 4.3, 22.338], [10.049, 9.875, 20.136], [2.874, 8.119, 23.86], [4.337, 3.766, 13.964], [9.874, 0.427, 23.817], [9.49, 6.902, 16.865], [2.715, 9.728, 20.22], [2.868, 2.868, 23.865], [2.874, 9.552, 22.334], [8.126, 0.453, 21.86], [4.622, 5.704, 21.853], [0.1, 2.155, 18.913], [1.119, 1.716, 23.437], [2.875, 0.428, 23.802], [5.583, 3.164, 17.325], [6.345, 9.501, 20.181], [5.968, 4.41, 20.097], [2.308, 5.665, 16.628], [6.371, 4.3, 22.34], [8.117, 3.176, 22.046], [1.118, 6.966, 23.437], [9.92, 4.642, 20.18], [2.663, 4.62, 14.991], [8.118, 5.703, 21.856], [1.943, 8.364, 18.744], [6.645, 0.98, 15.419], [5.643, 9.068, 15.205], [1.116, 0.457, 21.856], [5.749, 4.858, 14.805], [6.377, 9.552, 22.335], [4.583, 3.154, 19.126], [4.177, 8.806, 16.476], [7.993, 5.724, 19.627], [5.743, 7.098, 13.906], [6.151, 5.46, 16.821], [9.46, 0.15, 14.322], [3.209, 1.62, 19.38], [0.557, 6.871, 18.537], [4.048, 8.527, 18.471], [0.802, 10.473, 15.85], [7.781, 10.32, 17.664], [4.856, 0.446, 14.096], [6.65, 1.493, 17.223], [3.002, 9.865, 15.434], [7.926, 1.348, 12.274], [7.933, 9.386, 15.322], [2.347, 7.731, 16.841], [8.26, 2.42, 17.304], [0.343, 5.614, 15.982], [10.315, 2.301, 13.246], [0.432, 2.546, 15.896], [4.363, 5.578, 12.74], [10.205, 0.196, 11.775]]}, "structure_after_r2SCAN": {"cell_angstrom": [10.5, 10.5, 29.0], "elements": "O O Si O O O O Si O O O Si O O O Si O Si Si O O O O O O O Si O Si Si O O O Si O O Si O Si O Si O O O O Si O O Si O Si O O O O Si O O Si O O Si Si O O Si Si O Si Si O O O O Hf O O O O O O O O O Hf Hf O Hf Hf O O Hf O Hf O O O Hf O Hf Hf O O O O O O Hf Hf O O O Hf Hf O O Hf O Hf O O Hf O O O Hf O O O O Hf Hf O Hf O O O Hf O O O O Hf Hf Ta Dy Dy Dy O O O O Dy O Dy Ta O O Dy O O O O O O O", "tags": "1000100110000110010010110010011010101111100110011111001110000100111100112212111222122212111221121121212122212211121212112222122111122211211121211111111111111111111111", "positions_angstrom": [[6.364, 9.116, 9.777], [10.329, 9.98, 5.352], [3.38, 1.358, 6.055], [6.757, 5.049, 8.249], [0.703, 9.16, 9.808], [6.169, 8.656, 5.552], [4.841, 9.188, 7.734], [3.414, 8.608, 11.441], [2.804, 4.568, 10.575], [3.032, 5.545, 5.127], [8.821, 7.913, 5.428], [7.364, 7.682, 6.095], [7.902, 3.769, 6.28], [8.283, 7.602, 10.281], [3.22, 2.008, 10.304], [0.332, 0.782, 6.17], [10.494, 8.426, 7.46], [4.222, 2.07, 9.032], [10.331, 9.633, 8.55], [9.469, 2.91, 8.276], [9.19, 4.358, 10.601], [4.723, 3.605, 8.876], [5.302, 5.614, 10.335], [5.362, 0.934, 9.26], [10.488, 4.592, 6.572], [1.016, 7.548, 5.161], [10.203, 3.666, 9.558], [3.54, 8.05, 5.789], [9.413, 3.357, 6.716], [3.845, 5.687, 11.092], [10.316, 4.895, 12.975], [0.295, 0.471, 7.774], [0.754, 2.758, 10.399], [10.304, 8.426, 5.83], [3.173, 7.124, 10.841], [1.853, 0.997, 5.735], [0.509, 9.225, 11.408], [7.558, 8.459, 12.916], [2.232, 3.101, 10.98], [7.708, 6.839, 15.51], [9.431, 0.952, 12.775], [9.912, 2.078, 5.848], [6.963, 6.157, 5.792], [6.751, 3.305, 10.456], [0.671, 4.836, 8.991], [3.625, 4.202, 5.893], [1.872, 6.428, 7.292], [1.992, 9.16, 12.06], [7.715, 8.558, 9.118], [3.806, 9.556, 10.179], [5.977, 4.391, 9.511], [7.851, 3.701, 12.778], [3.558, 1.579, 7.662], [3.666, 2.724, 5.204], [5.56, 2.251, 12.558], [5.055, 9.834, 9.202], [4.534, 8.645, 12.59], [4.324, 0.111, 5.588], [2.386, 6.914, 5.809], [5.187, 4.408, 6.26], [7.48, 7.823, 7.695], [8.514, 7.658, 11.89], [4.714, 9.126, 6.133], [2.556, 3.998, 7.116], [10.093, 8.04, 12.054], [8.945, 4.727, 12.171], [7.017, 2.6, 11.928], [2.326, 3.086, 12.606], [6.7, 4.818, 6.638], [1.29, 4.928, 7.528], [8.127, 6.132, 12.325], [8.761, 9.783, 8.921], [6.366, 5.374, 23.411], [1.115, 8.128, 21.651], [0.839, 3.596, 14.058], [1.107, 5.4, 21.46], [10.0, 8.48, 15.862], [3.904, 1.848, 14.599], [2.636, 6.652, 19.606], [4.619, 8.13, 21.639], [4.618, 0.154, 21.454], [6.366, 0.124, 23.407], [6.141, 6.438, 18.478], [2.863, 5.375, 23.405], [9.868, 9.248, 21.948], [8.114, 1.411, 23.044], [1.326, 9.956, 17.634], [8.114, 6.66, 23.041], [1.232, 5.089, 19.372], [3.063, 4.089, 19.857], [4.633, 6.718, 15.639], [4.615, 1.412, 23.038], [4.614, 2.878, 21.649], [10.039, 3.132, 17.213], [1.45, 4.074, 17.666], [9.865, 7.812, 23.476], [5.847, 1.311, 18.891], [8.22, 9.162, 18.999], [6.363, 7.815, 23.463], [4.608, 10.148, 19.097], [4.615, 6.664, 23.033], [5.015, 10.257, 17.066], [6.363, 2.565, 23.472], [8.603, 4.8, 17.246], [1.111, 2.875, 21.648], [9.862, 5.37, 23.411], [8.121, 8.124, 21.651], [1.233, 0.537, 19.35], [9.86, 3.994, 21.941], [9.862, 2.563, 23.469], [4.05, 4.894, 17.653], [8.642, 7.385, 18.333], [4.514, 5.893, 19.385], [2.862, 3.996, 21.941], [10.06, 9.545, 19.751], [2.869, 7.814, 23.462], [4.305, 3.534, 13.728], [9.869, 0.122, 23.42], [9.48, 6.612, 16.462], [2.705, 9.44, 19.844], [2.863, 2.564, 23.468], [2.868, 9.247, 21.937], [8.121, 0.149, 21.463], [4.616, 5.4, 21.456], [0.074, 1.884, 18.635], [1.114, 1.411, 23.04], [2.87, 0.123, 23.405], [5.574, 2.907, 16.968], [6.343, 9.227, 19.797], [5.961, 4.147, 19.704], [2.34, 5.427, 16.384], [6.365, 3.996, 21.943], [8.112, 2.871, 21.648], [1.112, 6.662, 23.04], [9.911, 4.362, 19.773], [2.703, 4.354, 14.825], [8.113, 5.399, 21.459], [1.928, 8.106, 18.356], [6.693, 0.76, 15.102], [5.7, 8.851, 14.934], [1.111, 0.153, 21.459], [5.774, 4.608, 14.492], [6.372, 9.247, 21.938], [4.552, 2.893, 18.753], [4.209, 8.58, 16.131], [7.973, 5.452, 19.242], [5.816, 6.883, 13.657], [6.175, 5.196, 16.473], [9.474, 0.044, 14.137], [3.19, 1.343, 19.015], [0.594, 6.557, 18.086], [4.042, 8.287, 18.119], [0.849, 10.236, 15.5], [7.786, 10.05, 17.33], [4.936, 0.229, 13.795], [6.644, 1.251, 16.907], [3.047, 9.637, 15.094], [7.958, 1.258, 12.071], [7.964, 9.197, 15.064], [2.376, 7.492, 16.471], [8.254, 2.154, 17.046], [0.347, 5.224, 15.637], [10.236, 2.285, 13.083], [0.433, 2.277, 15.662], [4.235, 5.48, 12.64], [10.27, 0.121, 11.667]]}, "notes_on_the_results": {"known_limit": "Where our DFT code holds a lanthanide's 4f shell in the core, it uses pslibrary's PAW files with an added f projector. That projector was set by agreement with VASP, so a repeat in VASP isn't wholly independent. "}, "run_times": ["melt and quench of 2 cells with the learned potential PET-MAD, 64 runs (166 atoms): 2,088 to 6,981 s each on 4 vCPUs (AMD EPYC, Intel Xeon).", "r²SCAN relaxation in our DFT code, 127 runs (166 atoms): 126 to 1,321 s each on 16 vCPUs (AMD EPYC, Intel Xeon).", "HSE06 single point in our DFT code, 4 runs (166 atoms): 553 to 970 s each on 16 vCPUs (AMD EPYC, Intel Xeon)."]}